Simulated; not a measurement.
{"film": "amorphous Ga–Zn oxide (Ga:Zn = 2:1)", "defect": "an oxygen vacancy", "method": "Plane-wave PAW DFT in VASP 6.6.1, with the potentials In_d, Ga_d_GW, Zn, O and H, at 450 eV, in a periodic amorphous cell of about 72 metal atoms, made self-consistent at the one k-point (¼, ¼, ¼). Each run begins with a rough one in PBEsol, which in a charged cell gives a BRMIX warning, as it starts from neutral atoms. Every run is a single point at a structure that r²SCAN relaxed in our DFT code, in a cell that a learned potential had quenched. A defect's structure is a minimum from a search about one site. It needn't be the lowest there, nor its charge the stable one. The cell has one defect for about 100 O, and a uniform background cancels any charge. Its O are matched to the perfect film's by the least movement, which also names any vacant site, and a distance from the defect is from the nearest of that site and its H. r²SCAN and LAK are meta-GGAs, and HSE06 is a screened hybrid. A shift is a core electron's binding energy, as XPS sees it, less its element's mean in the perfect cell. An initial-state shift has no hole, and is that of the depth of r²SCAN's 1s level, for the metals too. A shift with the hole comes from the cost in total energy of taking an electron from one atom's O 1s, In 3d, Ga 2p or Zn 2p shell and out of the cell, while the valence electrons relax, without spin, and the atoms and the other core electrons are held. That cost less the 1s level's depth is set against its mean over eight O, or two atoms of that metal, drawn at random from the perfect cell, and the difference is added to the initial-state shift. A defect's cell is aligned with the perfect one on the levels of the half of the atoms that lie furthest from the defect. The atoms described are any hydroxyl's O, the nearest metal to any H on metal and, where electrons are trapped, the nearby metal or pair of metals whose spheres gain most s electrons in r²SCAN. Beside an H, those must also match the metals that hold the electrons in our DFT code. If that leaves no O or no metal, the most changed one is added, which is that within 4 Å whose 1s level the defect moves most, up or down. In, Ga and Zn count as bonded to O within 2.65, 2.35 and 2.5 Å, and to H within 2.45, 2.2 and 2.25, and H to O within 1.3.", "film's_making": "The film is modelled by 8 cubic, periodic and stoichiometric cells of 168 atoms, with no surface and no hydrogen of their own. A learned potential cooled each from a melt, at 10 K/ps from 1,900 to 700 K, at no pressure. r²SCAN relaxed the cells to zero pressure, though a cube keeps a shear stress of about 1 GPa, and aged them: it put a vacancy (neutral, and +2) or a proton at each O, or a hydride beside each metal atom, relaxed, undid that and relaxed again, and kept any form that was over 0.04 eV lower with no O–O or metal–metal bond. A wider search can still find lower ones. A sputtered or ALD film isn't made so, and its structure may differ.", "known_errors": "An initial-state shift can have the wrong sign beside a defect: in our first 450 or so defects, r²SCAN's hole added 0.4 to 1.0 eV at a hydroxyl, and took 0.3 to 1.0 eV from a metal with trapped electrons, 0.2 ± 0.1 from a hydride's metal and 0.1 ± 0.2 from an O beside a vacancy. Beside a charged defect that was alone, with no free carriers, the shifts would be roughly 0.2 eV higher for each positive charge and lower for each negative one, which can be 100% of them, and that isn't added. The few drawn atoms leave the zero of the shifts with a hole unsure by about 0.04 eV, or 8% of a shift of 0.5 eV. In five defects' cells, a cutoff of 600 eV or four k-points moved r²SCAN's shifts by at most 0.01 eV, or 2% of their mean size. Between gases, such shifts were within about 5% of those of PySCF with all electrons, though each metal had only two or three gases. No larger cell was tried, and no second code has repeated a film.", "lab_check": "Against hydroxyls' measured O 1s shifts in eight crystalline hydroxides and oxyhydroxides, r²SCAN's were 14% (0.16 eV) off on average, mostly too small, which passes our bar of 25%. LAK's and HSE06's were 12% off. In amorphous InGaZnO₄, ZnGa₂O₄ and ZnAl₂O₄, seven separations of O 1s from a metal's line, less the same in that metal's own oxide, were 92% (0.23 eV) off in r²SCAN, which misses that bar, though the sources themselves scatter by 0.1 to 0.3 eV. The shifts of metal–metal bonds in GaSe and InSe had the right sign and were 33% too small, but are too few for a test. No shift at a vacancy or a hydride was checked.", "series": "XPS shifts: oxygen vacancies in amorphous Ga–Zn oxide (Ga:Zn = 2:1)", "cell": {"name": "cell 2, site 156", "atoms_with_no_defect": "Ga48 Zn24 O96", "side_Å": 12.77, "film's_density_g/cm³": 5.08}, "charge": "0", "metals_about_the_vacant_site_in_the_perfect_film": "Ga3", "atoms_within_4_Å_of_the_defect_or_described_below,_by_their_numbers_in_this_cell,_xyz_in_Å": "the vacant site: 0.00 0.00 0.00; Ga 37: -1.41 -0.09 -0.13; Ga 5: 0.75 -0.43 1.36; O 152: -0.74 -1.94 -0.78; Ga 38: 0.87 -1.46 -1.57; O 150: 2.18 -0.36 -0.75; O 139: -0.50 -1.08 2.62; O 147: -2.29 0.41 -1.72; O 130: 1.96 -1.84 1.36; O 125: 1.79 0.88 2.31; O 96: -2.80 0.56 1.11; O 76: 1.29 2.40 -1.55; Zn 56: 0.14 3.18 -0.02; O 80: 0.84 -0.53 -3.15; Ga 16: 2.71 1.20 -1.52; O 79: -0.74 2.67 2.08; O 131: -1.74 3.01 -0.54; Ga 39: -1.78 -2.33 2.38; Ga 44: -2.27 1.80 2.43; Zn 70: 3.58 -1.12 0.60; O 100: -2.89 -2.32 0.89; Ga 26: -2.24 2.21 -2.15; Ga 12: 0.95 2.46 2.76; Ga 2: -1.60 -3.53 -0.14; O 122: 1.93 -3.01 -1.74; O 99: 1.67 3.40 1.23", "atoms": [{"line": "O 1s of atom 100", "is": "the most changed O within 4 Å", "neighbours_(and_how_many_O_each_metal_has)": "Ga at 1.86 Å (4 O), Ga at 1.90 Å (5 O), Ga at 2.04 Å (5 O)", "from_the_defect_Å": 3.81, "in_the_perfect_film": "Ga at 1.89 Å (4 O), Ga at 1.96 Å (5 O), Ga at 2.17 Å (5 O), Ga at 2.18 Å (5 O)", "moved_from_there_Å": 0.17, "initial-state_shift_in_r²SCAN_eV": -0.04, "of_which_the_change_from_the_perfect_film_eV": -0.53, "shift_with_the_hole_eV": {"r²SCAN": -0.1, "LAK": -0.09, "HSE06": -0.1}}, {"line": "Ga 2p of atom 37", "is": "a metal with a share of the trapped electrons", "neighbours": "O at 1.89, 1.98 and 2.07 Å; nearest metal Ga at 2.64 Å", "from_the_defect_Å": 1.42, "in_the_perfect_film": "O at 1.87, 1.92, 1.94, 1.97 and 2.18 Å; nearest metal Ga at 2.94 Å", "moved_from_there_Å": 0.62, "s_electrons_gained_in_r²SCAN": 0.16, "initial-state_shift_in_r²SCAN_eV": 0.39, "of_which_the_change_from_the_perfect_film_eV": 0.09, "shift_with_the_hole_eV": {"r²SCAN": -0.19, "LAK": -0.14, "HSE06": -0.2}}, {"line": "Ga 2p of atom 5", "is": "a metal with a share of the trapped electrons", "neighbours": "O at 1.85, 1.88 and 1.93 Å; nearest metal Ga at 2.64 Å", "from_the_defect_Å": 1.61, "in_the_perfect_film": "O at 1.81, 1.84, 1.86 and 1.88 Å; nearest metal Zn at 2.99 Å", "moved_from_there_Å": 0.26, "s_electrons_gained_in_r²SCAN": 0.05, "initial-state_shift_in_r²SCAN_eV": -0.06, "of_which_the_change_from_the_perfect_film_eV": 0.14, "shift_with_the_hole_eV": {"r²SCAN": -0.64, "LAK": -0.63, "HSE06": -0.68}}], "other_atoms_within_4_Å": {"columns": "the atom (and its neighbours), its distance from the defect in Å, its initial-state shift in r²SCAN, and the change in that from the perfect film, in eV", "rows": ["O 152 (Ga3) 2.22 0.25 0.37", "Ga 38 (4 O, was 5 O) 2.31 0.33 0.35", "O 150 (Ga2Zn) 2.33 0.06 0.38", "O 139 (Ga2Zn) 2.88 -0.23 -0.32", "O 147 (Ga2Zn) 2.90 0.01 0.01", "O 130 (GaZn2) 3.01 -0.82 -0.21", "O 125 (Ga3) 3.06 0.29 -0.14", "O 96 (Ga3) 3.07 0.24 -0.03", "O 76 (Ga2Zn) 3.13 0.21 0.04", "Zn 56 (5 O) 3.19 0.04 0.21", "O 80 (Ga3) 3.30 -0.01 0.22", "Ga 16 (4 O) 3.33 -0.08 0.17", "O 79 (Ga2Zn) 3.46 -0.11 -0.03", "O 131 (Ga2Zn) 3.52 0.18 0.13", "Ga 39 (4 O) 3.78 0.27 -0.29", "Ga 44 (4 O) 3.78 0.08 0.06", "Zn 70 (4 O) 3.80 -0.06 0.03", "Ga 26 (4 O) 3.81 -0.21 -0.01", "Ga 12 (4 O) 3.82 0.04 -0.04", "Ga 2 (5 O) 3.88 0.04 0.09", "O 122 (Ga3) 3.98 0.86 0.44", "O 99 (Ga2Zn2) 3.98 -0.01 0.13"]}, "initial-state_shifts_in_r²SCAN_of_the_cell's_95_O": {"mean_change_from_the_perfect_film_of_the_14_within_4_Å_eV": 0.03, "greatest_eV": {"here": 0.86, "at_the_same_sites_in_the_perfect_film": 0.93}, "number_over_+0.8_eV": {"here": 3, "at_the_same_sites_in_the_perfect_film": 3}}, "mean_seconds_for_one_hole_on_16_vCPUs,_with_the_last_two_starting_from_r²SCAN's_orbitals": {"the start in PBEsol": 278, "r²SCAN": 350, "LAK": 363, "HSE06": 3233}, "run_times": ["r²SCAN ground state, with core levels and field gradients, in VASP, 2 runs (167 to 168 atoms): 451 to 495 s each on 16 vCPUs (Intel Xeon).", "single points with a core hole in r²SCAN, then LAK, then HSE06, in VASP, 3 runs (167 atoms): 3,297 to 4,875 s each on 16 vCPUs (AMD EPYC, Intel Xeon).", "LAK ground state, with core levels and field gradients, in VASP (167 atoms): 742 s on 16 vCPUs (AMD EPYC).", "HSE06 ground state, with core levels and field gradients, in VASP (167 atoms): 2,888 s on 16 vCPUs (AMD EPYC)."]}